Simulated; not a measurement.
{"formula": "ZrGa2Al3", "space_group": "C2/c", "property": "plasma frequency and Fermi velocity", "method": {"name": "r²SCAN", "program": "The DFT code and BoltzTraP2 26.3.1", "known_error": "In our tests on 28 metals, its plasma frequencies missed the measured ones by 13% in the median and were mostly too high, most of all in the magnets Fe and FeSn, at 1.7 and 2.6 times the measured."}, "notes": ["BoltzTraP2 interpolated the bands from 2228 irreducible k-points. The sums over the Fermi surface are at 300 K, without spin–orbit coupling. The plasma frequency is Drude's, unscreened. All electrons are taken to have one mean free path λ, which isn't calculated. Correlations that make electrons heavier are left out."], "values": {"plasma_frequency_eV": 4.35, "rms_fermi_velocity_1e5_m_per_s": 6.22, "resistivity_times_mean_free_path_1e-16_ohm_m2": 18.1, "lowest_plasma_frequency_eV": 3.75, "highest_plasma_frequency_eV": 5.18, "resistivity_times_mean_free_path_along_best_axis_1e-16_ohm_m2": 13.8, "resistivity_times_mean_free_path_along_worst_axis_1e-16_ohm_m2": 23.4}, "structure": {"cell": {"a": 5.603, "b": 9.3, "c": 7.799, "beta": 90.47}, "sites": [["Zr", "4e", 0, 0.1313, 0.25], ["Ga", "8f", 0.244, 0.3752, 0.4177], ["Al", "4e", 0, 0.616, 0.25], ["Al", "8f", 0.2498, 0.3739, 0.0851]], "relaxed_in": "r²SCAN", "starting_structure": "a calculated one from the Alexandria database"}, "ground_state": {"method": "r²SCAN", "program": "dft", "energy_above_hull_meV_per_atom": 86, "magnetic_order": "none"}, "notes_on_the_results": {"notes": ["The plasma frequency is 5.18 eV along b, 3.97 at 14° from [10−1] and 3.75 at 5° from [101], with a root mean square of 4.35. On their own k-mesh, these sums have 0.32 states per eV and atom at the Fermi level.", "The resistivity times λ is 13.8 × 10⁻¹⁶ Ω m² along b, 19.7 at 3° from [10−1] and 23.4 at 15° from [101], with a harmonic mean of 18.1."]}, "run_times": {"this_property": ["r²SCAN single point with band energies, 8 runs (12 atoms, 245 k-points): from 10 s (bands at 109 k-points) to 27 s (bands at 1,114 k-points) on 16 vCPUs (AMD EPYC), summing to 2.3 min.", "BoltzTraP2, band interpolation and Boltzmann transport, 4 runs (12 atoms, 6 bands): from 6 s (109 irreducible k-points) to 29 s (2,228 irreducible k-points) on 4 vCPUs (AMD EPYC), summing to 52 s.", "Together these used 40 vCPU-minutes."]}}